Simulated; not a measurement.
{"formula": "LuHfH4", "space_group": "P4/mmm", "property": "plasma frequency and Fermi velocity", "method": {"name": "r²SCAN", "program": "The DFT code and BoltzTraP2 26.3.1", "known_error": "In our tests on 28 metals, its plasma frequencies missed the measured ones by 13% in the median and were mostly too high, most of all in the magnets Fe and FeSn, at 1.7 and 2.6 times the measured."}, "notes": ["BoltzTraP2 interpolated the bands from 320 irreducible k-points. The sums over the Fermi surface are at 300 K, without spin–orbit coupling. The plasma frequency is Drude's, unscreened. All electrons are taken to have one mean free path λ, which isn't calculated. Correlations that make electrons heavier are left out."], "structure": {"cell": {"a": 3.386, "c": 4.913}, "sites": [["Lu", "1a", 0, 0, 0], ["Hf", "1d", 0.5, 0.5, 0.5], ["H", "4i", 0, 0.5, 0.2666]], "relaxed_in": "r²SCAN", "starting_structure": "a calculated one, made by putting other elements into a structure from the Materials Project or the Crystallography Open Database and relaxing it with the learned potential PET-OMat"}, "values": {"plasma_frequency_eV": 3.92, "rms_fermi_velocity_1e5_m_per_s": 6.78, "resistivity_times_mean_free_path_1e-16_ohm_m2": 22.4, "lowest_plasma_frequency_eV": 2.33, "highest_plasma_frequency_eV": 4.51, "resistivity_times_mean_free_path_along_best_axis_1e-16_ohm_m2": 17.5, "resistivity_times_mean_free_path_along_worst_axis_1e-16_ohm_m2": 51.0}, "ground_state": {"method": "r²SCAN", "program": "dft", "energy_above_hull_meV_per_atom": 0, "magnetic_order": "none"}, "notes_on_the_results": {"notes": ["The plasma frequency is 4.51 eV in the ab plane and 2.33 along c, with a root mean square of 3.92. On their own k-mesh, these sums have 0.12 states per eV and atom at the Fermi level.", "The resistivity times λ is 17.5 × 10⁻¹⁶ Ω m² in the ab plane and 51.0 along c, with a harmonic mean of 22.4."]}, "run_times": {"this_property": ["r²SCAN single point with band energies, 3 runs (6 atoms, 768 k-points): from 5 s (bands at 135 k-points) to 5 s (bands at 320 k-points) on 4 vCPUs (AMD EPYC), summing to 15 s.", "BoltzTraP2, band interpolation and Boltzmann transport, 2 runs (6 atoms, 3 bands): 7 s (135 irreducible k-points) and 8 s (320 irreducible k-points) on 4 vCPUs (AMD EPYC).", "Together these used 2.0 vCPU-minutes."]}}